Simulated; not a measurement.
{"formula": "SnSe2", "space_group": "R-3m", "property": "Seebeck coefficient against doping and temperature", "of": {"carriers": "holes"}, "method": {"name": "Boltzmann equation at a constant relaxation time, on r²SCAN's bands with spin–orbit coupling and without rVV10", "program": "The DFT code and BoltzTraP2 26.3.1", "known_error": "In our tests on 18 doped crystals with gaps under 1 eV in r²SCAN, it missed 76 measured coefficients by 24 μV/K in the median, and nine in ten by under 100."}, "notes": ["The undoped values hang on the gap, and the coefficient above all on the assumption that electrons and holes have the same relaxation time. At 300 K they hold only for a perfect crystal, since a real one's defects can outnumber so few carriers.", "Each mass is that of one parabolic band with as many holes and the same conductivity or Seebeck coefficient. Those are of the holes alone, and count the undoped crystal's own among them.", "The values without an axis are for grains of all orientations side by side.", "While one sign of carrier conducts, the coefficient depends on how the relaxation time changes with energy, and not on its length. The second set of values has scattering in proportion to the density of states, which in doped crystals missed measurements by more, nearly always falling short, and sometimes had the wrong sign.", "Doping only moves the Fermi level in the static crystal's bands, which is crude at 10²¹ per cm³. Phonon drag and polarons are left out, and whether the crystal can be so doped or so heated isn't calculated."], "caution": "Some of these results are doubtful; see the notes after them.", "values": {"net_doping_per_cm3": [1e+18, 1e+19, 1e+20, 1e+21], "seebeck_coefficient_microvolt_per_K": {"300 K": [717, 519, 324, 144], "600 K": [169, 575, 396, 201], "900 K": [-132, 59, 408, 236]}, "seebeck_coefficient_with_scattering_by_density_of_states_microvolt_per_K": {"300 K": [636, 438, 248, 107], "600 K": [-500, 284, 354, 176], "900 K": [-351, -359, 122, 214]}, "seebeck_coefficient_by_axis_microvolt_per_K": {"a": {"300 K": [732, 534, 338, 152], "600 K": [69, 576, 404, 207], "900 K": [-184, -9, 407, 242]}, "c": {"300 K": [701, 503, 308, 135], "600 K": [350, 573, 386, 193], "900 K": [-4, 197, 409, 227]}}, "conductivity_over_relaxation_time_1e18_per_ohm_m_s": {"300 K": [0.034, 0.34, 3.4, 32], "600 K": [0.069, 0.29, 2.9, 27], "900 K": [0.88, 0.79, 2.6, 24]}, "conductivity_over_relaxation_time_by_axis_1e18_per_ohm_m_s": {"a": {"300 K": [0.026, 0.26, 2.6, 27], "600 K": [0.067, 0.25, 2.4, 24], "900 K": [0.94, 0.8, 2.3, 22]}, "c": {"300 K": [0.049, 0.49, 4.8, 42], "600 K": [0.074, 0.38, 3.8, 35], "900 K": [0.77, 0.78, 3.3, 30]}}, "undoped_seebeck_coefficient_microvolt_per_K": {"300 K": -367, "600 K": -203, "900 K": -150}, "undoped_seebeck_coefficient_with_scattering_by_density_of_states_microvolt_per_K": {"300 K": -981, "600 K": -508, "900 K": -349}, "undoped_seebeck_coefficient_by_axis_microvolt_per_K": {"a": {"300 K": -540, "600 K": -278, "900 K": -200}, "c": {"300 K": 8, "600 K": -24, "900 K": -27}}, "undoped_conductivity_over_relaxation_time_1e18_per_ohm_m_s": {"300 K": 8.6e-05, "600 K": 0.077, "900 K": 0.91}, "undoped_conductivity_over_relaxation_time_by_axis_1e18_per_ohm_m_s": {"a": {"300 K": 8.9e-05, "600 K": 0.081, "900 K": 0.97}, "c": {"300 K": 8.2e-05, "600 K": 0.069, "900 K": 0.78}}, "undoped_carriers_of_each_sign_per_cm3": {"300 K": 750000000000000.0, "600 K": 7.2e+17, "900 K": 9e+18}, "fermi_level_below_the_valence_band_top_eV": {"300 K": [-0.14, -0.08, -0.02, 0.06], "600 K": [-0.34, -0.23, -0.11, 0.02], "900 K": [-0.4, -0.37, -0.22, -0.03]}, "conductivity_mass_in_electron_masses": {"300 K": [0.83, 0.83, 0.84, 0.89], "600 K": [0.97, 0.97, 0.98, 1.0], "900 K": [1.1, 1.1, 1.1, 1.2]}, "seebeck_mass_in_electron_masses": {"300 K": [5.6, 5.6, 5.7, 5.8], "600 K": [5.1, 5.1, 5.1, 4.8], "900 K": [4.5, 4.5, 4.5, 4.3]}, "highest_power_factor_over_relaxation_time_1e10_W_per_m_K2_s": {"300 K": 66, "600 K": 110, "900 K": 140}, "doping_at_that_power_factor_per_cm3": {"300 K": 8e+20, "600 K": 1e+21, "900 K": 1e+21}, "seebeck_coefficient_at_that_power_factor_microvolt_per_K": {"300 K": 159, "600 K": 201, "900 K": 236}, "gap_of_these_bands_eV": 0.59}, "structure": {"cell": {"a": 3.824, "c": 19.029}, "sites": [["Sn", "3a", 0, 0, 0], ["Se", "6c", 0, 0, 0.2506]], "relaxed_in": "r²SCAN+rVV10", "starting_structure": "a calculated one from the Alexandria database"}, "ground_state": {"method": "r²SCAN+rVV10", "program": "dft", "energy_above_hull_meV_per_atom": 6, "magnetic_order": "none"}, "notes_on_the_results": {"notes": ["The undoped crystal's own electrons and holes change the coefficient by 10 μV/K or more up to 10¹⁹ per cm³ at 600 K and up to 10²⁰ at 900 K, and the second set's often at heavier doping and lower temperature too. Those values, of which some even have their sign reversed, hang on the gap, and on giving electrons and holes the same relaxation time. r²SCAN usually makes a gap too narrow. HSE06 gives these bands a gap of 0.95 eV.", "The bands have a gap of 0.59 eV, against a gap of 0.58 eV without spin–orbit coupling.", "Within 0.3 eV of their top, the valence bands have maxima at a point near k = (0.15, 0.15, 0) (6 valleys), at a point near k = (0, 0.15, 1.05) (6 valleys, 0.04 eV lower) and at the zone-boundary point k = (0, 0, 1.5) (one valley, 0.04 eV lower). Here k is in the reciprocal axes of the conventional cell. Valleys with a barrier of under 15 meV between them count as one. Where two bands cross, the interpolation can make the crossing look like a valley.", "The sums count the calculated bands' states within 1.2 eV of the band edges, with BoltzTraP2's limit on the Fermi function's argument (fd._FD_XMAX) set to 60. For the second set, our script finds the mean squared velocity at each energy in bins of 0.005 meV, on up to eight randomly shifted k-meshes.", "BoltzTraP2 interpolated the bands from 523 k-points that symmetry leaves distinct, and misses further points near the edges by about 1 meV. As a check, the sums were repeated with those further points in the interpolation, with other random shifts. That changes the given tables of Seebeck coefficients and conductivities by 1% or less, with a coefficient's size taken as at least 86 μV/K and at most 500.", "The highest power factor is sought among the dopings of 10¹⁷ to 10²¹ per cm³ that give the coefficient the carriers' own sign, and leave the Fermi level within 0.5 eV of the gap. At 600 and 900 K it is still rising at one of those limits.", "The remaining notes are on the crystal's structure and ground state.", "The crystal's relaxation began in space group C2/m with 3 atoms in the primitive cell, and ended within 0.03 Å of the higher symmetry of space group R-3m.", "The crystal lies 6 meV per atom above another structure of this formula, a measured one (COD 1548807) in space group P-3m1.", "At its size, the gap in r²SCAN+rVV10 is typically 20 to 40% too narrow, by our tests, and can be under half the real one."]}, "run_times": {"this_property": ["r²SCAN single point, 2 runs (3 atoms): 5 s (108 k-points) and 6 s (500 k-points) on 4 vCPUs (AMD EPYC).", "r²SCAN single point with band energies, 2 runs (3 atoms, 256 k-points): 5 s (bands at 24 k-points) and 8 s (bands at 155 k-points) on 4 vCPUs (AMD EPYC).", "r²SCAN+SOC single point with band energies (3 atoms, 256 k-points, bands at 58 k-points): 13 s on 4 vCPUs (AMD EPYC).", "r²SCAN+SOC single point with band energies, 2 runs (3 atoms, 256 k-points): 10 s (bands at 257 k-points) and 11 s (bands at 248 k-points) on 16 vCPUs (AMD EPYC).", "BoltzTraP2, band interpolation and Boltzmann transport, 2 runs (3 atoms, 6 bands): 14 s (563 irreducible k-points) and 16 s (523 irreducible k-points) on 4 vCPUs (AMD EPYC).", "BoltzTraP2, band interpolation and search for valleys (3 atoms, 6 bands, 523 irreducible k-points): 5 s on 4 vCPUs (AMD EPYC).", "Together these used 10 vCPU-minutes."]}}